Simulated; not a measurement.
{"formula": "NbPd9Au2", "space_group": "P4/mmm", "property": "Mössbauer parameters", "of": {"nucleus": "197Au"}, "method": {"name": "r²SCAN", "program": "dft", "known_error": "Those of linear gold(I) were 11 to 38% too small, and those of square-planar gold(III) up to 1.9 mm/s off, most of all where the measured one is near zero."}, "notes": ["Spin–orbit coupling is left out, which can move the gradients at and beside Au. In our tests it moved some heavy elements' by next to nothing, and Bi's in Bi₂Se₃ by over half."], "values": {"sites": {"Au": {"isomer_shift_mm_per_s": null, "quadrupole_splitting_mm_per_s": 0.27, "Vzz_1e21_V_per_m2": 2.54, "asymmetry": 0, "Vzz_axis": "along c"}}}, "structure": {"cell": {"a": 3.954, "c": 11.88}, "sites": [["Nb", "1a", 0, 0, 0], ["Pd", "1c", 0.5, 0.5, 0], ["Pd", "2e", 0, 0.5, 0.5], ["Pd", "2h", 0.5, 0.5, 0.3282], ["Pd", "4i", 0, 0.5, 0.1588], ["Au", "2g", 0, 0, 0.3336]], "relaxed_in": "r²SCAN", "starting_structure": "a calculated one from the Alexandria database"}, "ground_state": {"method": "r²SCAN", "program": "dft", "energy_above_hull_meV_per_atom": 27, "magnetic_order": "none"}, "notes_on_the_results": {"notes": ["The parameters are for atoms at rest. Velocities are for the γ ray of 77.3 keV. The splitting has the sign of eQVzz, for the ground level's tabulated quadrupole moment Q of +547 mb (Stone, IAEA, INDC(NDS)-0833, 2021).", "At Au the isomer shift comes out as +1.32 mm/s.", "At Au, a coarser mesh of k-points changes the quadrupole splitting by 0.01 mm/s.", "By Löwdin's projections in the DFT code, Au's d orbitals hold 9.71 electrons, and dxy + dx²−y² − (dxz + dyz)/2 − dz² is 0.00, with z along the axis of Vzz. These counts move charge from anions to cations, so they compare only between sites with like neighbours, and to about 0.03 electron. A positive imbalance makes Vzz more positive, but uneven p orbitals, which aren't counted, often outweigh it.", "The isomer shift is against a source in Pt, from the density at the nucleus by a straight line that is fitted to the measured shifts of 12 sites. It misses those by nearly a fifth of their range, so the shift isn't given as a value."]}, "run_times": {"this_property": ["r²SCAN single point with electric field gradients (12 atoms, 1,014 k-points): 1.8 min on 4 vCPUs (Intel Xeon).", "r²SCAN single point with electric field gradients on a coarser k-mesh as a check (12 atoms, 486 k-points): 18 s on 4 vCPUs (Intel Xeon).", "r²SCAN single point (12 atoms, 486 k-points): 55 s on 4 vCPUs (Intel Xeon).", "Together these used 12 vCPU-minutes."]}}